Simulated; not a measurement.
{"formula": "RbK2LuV2O8", "space_group": "P-3m1", "property": "electric field gradients and quadrupole couplings", "method": {"name": "r²SCAN", "program": "dft", "known_error": "In our tests on 74 crystals, 83 quadrupole couplings of various elements lay typically 10% from the measured ones, and within 25% four times in five, though small ones can be far off."}, "notes": ["The gradients are for atoms at rest. Vzz is the tensor's principal value of largest size. A coupling is the size of eQVzz/h, for the isotope's tabulated quadrupole moment Q (Stone, IAEA, INDC(NDS)-0833, 2021). A site's number counts its element's sites in the structure's order.", "Spin–orbit coupling is left out, which can move the gradients at and beside Lu. In our tests it moved some heavy elements' by next to nothing, and Bi's in Bi₂Se₃ by over half.", "The remaining notes are on the crystal's structure and ground state.", "In a chromate or an alkali metal's vanadate, the gap in r²SCAN can be too wide, as four were by 15 to 23% in our tests."], "caution": "Some of these results are doubtful; see the notes after them.", "structure": {"cell": {"a": 5.884, "c": 7.593}, "sites": [["Rb", "1a", 0, 0, 0], ["K", "2d", "1/3", "2/3", 0.311], ["Lu", "1b", 0, 0, 0.5], ["V", "2d", "1/3", "2/3", 0.7514], ["O", "2d", "1/3", "2/3", 0.9685], ["O", "6i", 0.174, 0.826, 0.6711]], "relaxed_in": "r²SCAN", "starting_structure": "a calculated one from the Materials Project"}, "values": {"sites": {"Rb": {"Vzz_1e21_V_per_m2": -3.56, "asymmetry": 0.0, "isotope": "87Rb", "quadrupole_coupling_size_MHz": 11.5, "highest_NQR_line_MHz": 5.74}, "K": {"Vzz_1e21_V_per_m2": -0.34, "asymmetry": 0.0, "isotope": "39K", "quadrupole_coupling_size_MHz": 0.501, "highest_NQR_line_MHz": 0.25}, "Lu": {"Vzz_1e21_V_per_m2": -3.28, "asymmetry": 0.0, "isotope": "175Lu", "quadrupole_coupling_size_MHz": 276, "highest_NQR_line_MHz": 59.2}, "V": {"Vzz_1e21_V_per_m2": -2.61, "asymmetry": 0.0, "Vzz_axis": "along c (towards a neighbouring O)", "isotope": "51V", "quadrupole_coupling_size_MHz": 3.28, "highest_NQR_line_MHz": 0.702}, "O1": {"Vzz_1e21_V_per_m2": 0.4, "asymmetry": 0.0, "isotope": "17O", "quadrupole_coupling_size_MHz": 0.248, "highest_NQR_line_MHz": 0.074}, "O2": {"Vzz_1e21_V_per_m2": -2.1, "asymmetry": 0.95, "isotope": "17O", "quadrupole_coupling_size_MHz": 1.3, "highest_NQR_line_MHz": 0.346}}}, "ground_state": {"method": "r²SCAN", "program": "dft", "energy_above_hull_meV_per_atom": 0, "magnetic_order": "none"}, "notes_on_the_results": {"notes": ["By Löwdin's projections, V's d orbitals hold 3.32 electrons, and dxy + dx²−y² − (dxz + dyz)/2 − dz² is −0.15, with z along the axis of Vzz. These counts move charge from anions to cations, so they compare only between sites with like neighbours, and to about 0.03 electron. A positive imbalance makes Vzz more positive, but uneven p orbitals, which aren't counted, often outweigh it.", "Where the asymmetry is near 1, Vzz's sign and axis say little."]}, "run_times": {"this_property": ["r²SCAN single point with electric field gradients (14 atoms, 240 k-points): 25 s on 4 vCPUs (Intel Xeon).", "r²SCAN single point (14 atoms, 240 k-points): 31 s on 4 vCPUs (Intel Xeon).", "Together these used 3.7 vCPU-minutes."]}}